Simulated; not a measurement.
{"formula": "ZnSn(BO3)2", "space_group": "R-3", "property": "lattice thermal conductivity", "of": {"temperature_K": 300}, "method": {"name": "the phonons' Boltzmann equation with three-phonon, four-phonon and isotope scattering, and wave-like tunnelling between branches, on forces from r²SCAN", "program": "The DFT code, phono3py 4.13 and FourPhonon 1.3, with our own scripts for the force constants", "known_error": "In our test of r²SCAN near 300 K on 44 crystals that are bonded in three dimensions, it lay typically 13% above single crystals' measured values and 50% above polycrystals', and one in ten was off by a factor of 2."}, "notes": ["The conductivity is a mean over directions, for the perfect lattice as it is at 0 K, whether or not that survives to this temperature.", "The force constants were fitted to the forces in 142 randomly displaced supercells, with Born charges found by perturbation theory with r²SCAN.", "The strongest bonds set the cubic forces' share, which says little of a loosely held atom.", "The carriers' medians are weighted by the heat that each mode carries, and that of the free path needn't be the product of the other two. These medians follow whichever modes still carry the heat, so more scattering can raise them.", "Branches are counted from the lowest at each wavevector.", "The phonons' mesh has 1,089 wavevectors, and a listed mode's share of the heat is that of all its equivalent wavevectors together. The modes nearest Γ also stand for the longer waves that the mesh misses, so their shares, and those of the lowest frequencies, depend on the mesh.", "Tunnelling between branches is in the conductivity, and is left out of the shares of the heat and of the medians.", "The crystal is taken as perfectly ordered, and any mixing of its elements on one kind of site, as in a solid solution, would usually lower the conductivity, and greatly if their masses differ widely.", "Wavevectors q are in the reciprocal axes of the conventional cell.", "The values leave out spin–orbit coupling.", "The remaining notes are on the crystal's structure and ground state.", "The gap in r²SCAN is typically 20 to 30% too narrow, by our tests."], "values": {"conductivity_W_per_m_K": 10, "conductivity_by_axis_W_per_m_K": {"a": 11, "b": 11, "c": 8.4}, "isotopically_pure_conductivity_W_per_m_K": 11, "conductivity_in_100_nm_grains_W_per_m_K": 6.6, "conductivity_by_axis_within_one_100_nm_grain_W_per_m_K": {"a": 7.4, "b": 7.4, "c": 5.0}, "frequency_below_which_heat_is_carried_in_100_nm_grains_cm-1": {"50%": 107, "90%": 285}, "percent_of_heat_by_the_lowest_three_branches_in_100_nm_grains": 73, "lattice_thermal_diffusivity_mm2_per_s": 3.8, "isochoric_heat_capacity_MJ_per_m3_K": 2.69, "heat_carriers": {"median_free_path_nm": 40, "median_speed_km_per_s": 3.8, "median_lifetime_ps": 9.1, "percent_of_heat_capacity_that_carries_half_the_heat": 1.1}, "frequency_below_which_heat_is_carried_cm-1": {"50%": 91, "90%": 233}, "percent_of_heat_by_frequency_cm-1": {"0 to 50": 21, "50 to 100": 35, "100 to 150": 26, "150 to 200": 5, "200 to 250": 3, "250 to 300": 3, "300 to 350": 1, "over 350": 4}, "percent_of_heat_by_branch": {"1": 21, "2": 32, "3": 29, "4": 2, "5": 2, "6": 2, "7 to 30": 12}, "modes_that_carry_the_most_heat": [{"branch": 3, "at": "q = (1/11, 0, 0)", "equivalent_wavevectors": 6, "frequency_cm-1": 60, "speed_km_per_s": 8.0, "lifetime_ps": 22, "percent_of_heat": 5.7}, {"branch": 2, "at": "q = (1/11, 0, 0)", "equivalent_wavevectors": 6, "frequency_cm-1": 34, "speed_km_per_s": 4.6, "lifetime_ps": 58, "percent_of_heat": 5.1}, {"branch": 2, "at": "q = (1/11, 0, 1/3)", "equivalent_wavevectors": 6, "frequency_cm-1": 41, "speed_km_per_s": 3.9, "lifetime_ps": 84, "percent_of_heat": 4.7}, {"branch": 3, "at": "q = (0, 0, 1/3)", "equivalent_wavevectors": 2, "frequency_cm-1": 47, "speed_km_per_s": 6.2, "lifetime_ps": 71, "percent_of_heat": 4.2}, {"branch": 3, "at": "q = (0, 1/11, 1/3)", "equivalent_wavevectors": 6, "frequency_cm-1": 70, "speed_km_per_s": 6.8, "lifetime_ps": 16, "percent_of_heat": 2.7}, {"branch": 1, "at": "q = (0, 1/11, 1/3)", "equivalent_wavevectors": 6, "frequency_cm-1": 42, "speed_km_per_s": 3.9, "lifetime_ps": 40, "percent_of_heat": 2.2}, {"branch": 3, "at": "q = (1/11, 1/11, 0)", "equivalent_wavevectors": 6, "frequency_cm-1": 102, "speed_km_per_s": 7.3, "lifetime_ps": 10, "percent_of_heat": 1.7}, {"branch": 3, "at": "q = (1/11, 0, 1/3)", "equivalent_wavevectors": 6, "frequency_cm-1": 74, "speed_km_per_s": 7.1, "lifetime_ps": 9.1, "percent_of_heat": 1.7}], "heat_capacity_weighted_anharmonic_linewidth_percent_of_frequency": 1.2, "cubic_forces_at_classical_thermal_displacements_percent_of_harmonic": 13, "four_phonon_percent_of_heat_carrying_phonons_scattering": 6, "tunnelling_percent_of_conductivity": 2}, "structure": {"cell": {"a": 4.727, "c": 14.937}, "sites": [["Zn", "3a", 0, 0, 0], ["Sn", "3b", 0, 0, 0.5], ["B", "6c", 0, 0, 0.2484], ["O", "18f", 0.0047, 0.2935, 0.2483]], "relaxed_in": "r²SCAN", "starting_structure": "a calculated one, made by putting other elements into a structure from the Materials Project or the Crystallography Open Database and relaxing it with the learned potential PET-OMat"}, "ground_state": {"method": "r²SCAN", "program": "dft", "energy_above_hull_meV_per_atom": 12, "magnetic_order": "none"}, "notes_on_the_results": {"notes": ["The conductivity would be 7% higher without four-phonon scattering, and 1% higher in the relaxation-time approximation.", "Our own correction for the longest sound waves, which phono3py's mesh samples poorly, gives 13% of the conductivity.", "The grains' walls are taken to scatter every phonon. The conductivity in grains includes 0.25 W/(m K) of tunnelling, which was calculated again with the walls' scattering added to the modes' widths. The values by axis within one grain include tunnelling.", "By the fitted force constants, the lowest optical mode at Γ is 168 cm⁻¹, moving the atoms mostly perpendicular to c, with 69% of its kinetic energy on Zn and 21% on Sn; and the lowest mode of the waves that double the cell, at q = (0, 0, 3/2), is 89 cm⁻¹, moving the atoms mostly perpendicular to c, with 61% of its kinetic energy on Sn and 32% on O. A mode can be low because its atoms are heavy, so these shares needn't show which atom is held most loosely.", "A separate calculation of its harmonic spectrum, by frozen waves, found no imaginary mode at its own wavevectors."]}, "run_times": {"this_property": ["Drawing of randomly displaced supercells: 2 s on 4 vCPUs (AMD EPYC).", "r²SCAN single point, 132 runs: from 6 s (30 atoms, 12 k-points) to 17 s (50 atoms, 9 k-points) on 4 vCPUs (AMD EPYC), summing to 26 min.", "r²SCAN single point, 14 runs (50 atoms, 12 k-points): 6 to 9 s each on 16 vCPUs (AMD EPYC), summing to 1.8 min.", "r²SCAN DFPT permittivity and Born charges with their ground state (10 atoms, 100 k-points, further k-points of its own for the field's response): 7 s on 16 vCPUs (AMD EPYC).", "phono3py and FourPhonon, phonon Boltzmann transport with three-phonon scattering and randomly sampled four-phonon processes, after a fit of force constants to given forces (10 atoms, 1,089 three-phonon q-points): 3.3 min on 16 vCPUs (AMD EPYC).", "Together these used 3.1 vCPU-hours."]}}